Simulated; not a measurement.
{"title": "Zn(C₂H₅)₂(g) → ZnC₂H₅* + C₂H₅*, at an adatom and the nearest rest atom (bare Al and bare Al) on AlN(0001)-2×2 with Al adatoms", "sort": "dissociative adsorption", "process": "epitaxy on AlN from the vapour, or its doping, pretreatment or contamination", "equation": "Zn(C₂H₅)₂(g) → ZnC₂H₅* + C₂H₅*", "surface": "AlN(0001)-2×2 with Al adatoms: the face that ends in Al, with one adatom over a second-layer atom (the T4 site) and one rest atom in each 2×2 unit. It is clean. The site is an adatom and the nearest rest atom (Al and Al), which are bare. In the equation, * marks a group on the surface.", "molecules": ["diethylzinc"], "series": [{"series": "dissociative adsorption, as the reaction changes (crystal: AlN; face: (0001)-2×2 with metal adatoms; cover of the other sites: none; at an adatom and the nearest rest atom (bare Al and bare Al))", "what_changes": "the reaction", "here": "Zn(C₂H₅)₂(g) → ZnC₂H₅* + C₂H₅*"}, {"series": "dissociative adsorption, as the crystal changes (reaction: Zn(C₂H₅)₂(g) → ZnC₂H₅* + C₂H₅*; face: (0001)-2×2 with metal adatoms; cover of the other sites: none; site: an adatom and the nearest rest atom)", "what_changes": "the crystal", "here": "AlN, at an adatom and the nearest rest atom (bare Al and bare Al)"}, {"series": "dissociative adsorption, as the face changes (reaction: Zn(C₂H₅)₂(g) → ZnC₂H₅* + C₂H₅*; crystal: AlN; cover of the other sites: none)", "what_changes": "the face", "here": "(0001)-2×2 with metal adatoms, at an adatom and the nearest rest atom (bare Al and bare Al)"}], "method": {"slab": "The slab has 8 atomic layers, and was built at the bulk's r²SCAN+rVV10 lattice constants. Its lowest two layers are held, as is the underside's ending of H on three dangling bonds in four and BF₃ on the fourth. The top's reconstruction and cover were chosen, and weren't tested against others. For this record DFT relaxed all but the 45 held atoms of the slab's 120 (Al₅₁B₃N₄₈H₉F₉), in a periodic cell of 10.75 by 10.75 Å at 120° (1.00 nm²) that is 30 Å high. Any DFT that went into making the slab beforehand, as for its lattice constants, was done in our DFT code, another plane-wave PAW code.", "dft": "Plane-wave PAW DFT in VASP 6.6.1, with a cutoff of 500 eV, a 2×2 mesh of k-points shifted from Γ by 0.5 and 0.5 of a step, Gaussian smearing of 0.02 eV and a dipole correction. Each gas is one molecule in a box, at the same cutoff. The PAW datasets are VASP's Al, B_GW, C_GW_new, F_GW_new, H_GW, N_GW_new and Zn_GW, whose projectors are applied in real space on slabs. Structures were converged on r²SCAN+rVV10's own forces, to 0.03 eV/Å unless a doubt says otherwise, by our optimiser, in which a learned potential only chooses the next point. Each energy is then a single point from a fresh start, with its total moment held at a whole number. Where a closed shell on a slab had orbitals that polarise easily, or a narrow gap, a start with opposed moments was tried too, and a triplet if that won, if the gap was narrow or, in r²SCAN+rVV10, if one atom had filled and empty levels close together. A molecule with a small gap was tried at other total moments. Other methods began from r²SCAN+rVV10's moments, and on a slab kept an open shell's total. The lowest state is given, and that search can miss a lower one. The values in HSE06-D3(BJ), rev-vdW-DF2 and RPBE are such single points on r²SCAN+rVV10's structures, and not those methods' own minima or saddles. RPBE has no dispersion term, so can put a state that dispersion binds, as it does a large adsorbed molecule, far too high. Short launches in RPBE start each run, seed its spins, and print the charges of r²SCAN+rVV10's orbitals, which they then hold still. Their energies and forces, of which VASP can warn, aren't used.", "search": "Paths were searched with the potential PET-MAD (PET-MAD-S 1.6, learned from r²SCAN without spin), with D3(BJ) added. From 2 choices of reacting atoms it relaxed 112 poses with the bonds half made, tried to climb from 16 of them to saddles, and drove the bonds from 10 other starts, and found 3 paths, repeats included. The choices were of these sorts: ZnC₂H₅ goes to the Al adatom and C₂H₅ to the Al rest atom; ZnC₂H₅ goes to the Al rest atom and C₂H₅ to the Al adatom. One of the lowest paths was then tried in DFT. A lower path, or another reaction altogether, may exist. Any barrier between the gas and the path's start wasn't searched for in DFT."}, "known_errors": ["This sort of step missed our check against measurements. Against 3 measured activation energies of hydrides' and HCl's sticking on Si(001) and Ge(001), with zero-point terms added and the lowest of our mechanisms for each, r²SCAN+rVV10 was off by 0.33 eV on average (98% of their mean size), and too low in each. On the same structures the error was 0.26 eV (77%) in HSE06-D3(BJ), 0.21 eV (62%) in rev-vdW-DF2, 0.19 eV (57%) in RPBE. An apparent activation energy of sticking is only a rough measure of the saddle's energy from the gas. These checks, and any counts of repeated searches, are from calculations in our DFT code, another code. On our DFT code's structures for 81 cases, VASP's barriers and energies differed from that code's by a mean 0.016 eV in r²SCAN+rVV10 (1.4% of their mean size), by 0.009 eV or less in HSE06-D3(BJ) and RPBE (under 1%), and by 0.031 eV in rev-vdW-DF2 (3%). In the 38 quickest of 64 cases that were repeated whole, r²SCAN+rVV10's values differed by a median 0.013 eV (1%). But three of those searches ended with another path or site, and had values up to fourfold, or 1.5 eV, apart.", "In 94 random steps of this kind, a second search with two to four times the tries found a path more than 0.1 eV lower, or one with no barrier, in 6, where barriers averaged 1.0 eV. Six slower ones hadn't ended, and neither search can find a mechanism that wasn't among its routes.", "In our DFT code, a finer k-mesh moved barriers and reaction energies by under 0.01 eV on average (under 1%), and by 0.17 eV at most.", "Energies are electronic ones, extrapolated to no smearing, with no zero-point, thermal or entropy terms and no spin–orbit coupling. They hold for this slab and coverage, and the slab's size wasn't varied for this case."], "reacting_bonds": {"site_and_mechanism": "ZnC₂H₅ goes to the Al adatom and C₂H₅ to the Al rest atom", "bonds_to_form": ["Zn121–Al119", "C122–Al3"], "bonds_to_break": ["Zn121–C122"]}, "outcome": "No barrier was found along this path. DFT followed it downhill to the reacted state. It starts 0.17 eV below the reactants apart, with the gas's nearest atom 4.1 Å from one of the surface's. The gas can also stay whole, as the adsorbed complex, and the barrier from that is unknown.", "values": [{"quantity": "barrier from the path's start to its end", "definition": "No saddle was found, in r²SCAN+rVV10. The other methods didn't test that.", "eV": {"r²SCAN+rVV10": 0.0}}, {"quantity": "adsorption energy", "definition": "The energy of the adsorbed complex less that of the reactants apart. It's negative where the gas binds, before it reacts. Only places near the reacting sites were searched.", "eV": {"r²SCAN+rVV10": -0.92, "HSE06-D3(BJ)": -1.15, "rev-vdW-DF2": -0.77, "RPBE": 0.35}, "agreement": "The slab's 3 methods with dispersion agree on the sign, and span 0.38 eV, or 41% of r²SCAN+rVV10's value. RPBE, without dispersion, has the opposite sign to r²SCAN+rVV10."}, {"quantity": "reaction energy", "definition": "The energy of the path's end less that of the reactants apart. It's negative where the step releases energy. The product is the minimum in which this path ends, and may not be the lowest.", "eV": {"r²SCAN+rVV10": -2.17, "HSE06-D3(BJ)": -2.43, "rev-vdW-DF2": -2.06, "RPBE": -0.96}, "agreement": "The slab's 3 methods with dispersion agree on the sign, and span 0.37 eV, or 17% of r²SCAN+rVV10's value. RPBE, without dispersion, has the same sign as r²SCAN+rVV10."}], "notes": ["HSE06-D3(BJ)'s exact exchange is on VASP's coarser grid (PRECFOCK = Fast). "], "states": {"about": "All of these are r²SCAN+rVV10's, unless a key names another method. An atom's number is its place in the cell, and a bonded neighbour is any atom within about 1.3 times the sum of the covalent radii, which at a saddle can be a mere contact. Energies count from the surface before the step, with any arriving gas far away. A slab's gap and edges are those of the whole thin slab at its k-points, surface states and underside included, so they aren't the material's own. Those points omit Γ, so they can overstate even the slab's gap, and serve only to compare states. Where a molecule has no bound empty level, its LUMO is a state of its box. The dipole is the whole cell's, and is positive where its positive end is on top. Bader's charges are from VASP's smooth valence density, in basins that critic2 found, and in tests lay up to 0.23 e from those of our DFT code (about 6% of Si's, and 10% of H's). Bader's charges are left out where their basins were doubtful, and on a slab with covalent bonds between like atoms, where their signs can mislead. Hirshfeld's are on another scale, and are usually several times smaller. ", "in_order": [{"state": "the surface before the step", "is": "a minimum", "bonded_neighbours_Å": {"Al3": "N17 1.86, N15 1.86, N13 1.86", "Al119": "Al6 2.53, Al1 2.53, Al4 2.53"}, "hirshfeld_charges_e": {"Al3": 0.49, "Al119": -0.02}, "gap_eV": {"r²SCAN+rVV10": 1.5, "HSE06-D3(BJ)": 1.88}, "band_edges_from_the_vacuum_eV": {"r²SCAN+rVV10": {"highest_filled": -4.51, "lowest_empty": -3.0}, "HSE06-D3(BJ)": {"highest_filled": -4.65, "lowest_empty": -2.78}}, "dipole_e_Å": 0.69}, {"state": "the arriving gas", "is": "a molecule of ZnC₄H₁₀", "lengths_Å": {"Zn121–C122": 1.93}, "bonded_neighbours_Å": {"Zn121": "C122 1.93, C129 1.93", "C122": "H127 1.10, H128 1.10, C123 1.53, Zn121 1.93"}, "bader_charges_e": {"Zn121": 0.75, "C122": -0.28}, "hirshfeld_charges_e": {"Zn121": 0.42, "C122": -0.2}, "homo_lumo_gap_eV": {"r²SCAN+rVV10": 5.1, "HSE06-D3(BJ)": 5.47}}, {"state": "the adsorbed complex", "is": "a minimum off the path, the lowest that was found with the gas whole, which may lie at another site", "energy_eV": -0.92, "lengths_Å": {"Zn121–C122": 2.01, "Zn121–Al119": 2.78, "C123–Al3": 2.44}, "bonded_neighbours_Å": {"Al3": "N17 1.88, N13 1.88, N15 1.88, H126 2.03, C123 2.44", "Al119": "Al4 2.53, Al6 2.55, Al1 2.59, Zn121 2.78", "Zn121": "C122 2.01, C129 2.02, Al119 2.78, Al1 2.91", "C122": "H128 1.10, H127 1.10, C123 1.52, Zn121 2.01", "C123": "H124 1.09, H125 1.11, H126 1.12, C122 1.52, Al3 2.44"}, "hirshfeld_charges_e": {"Al3": 0.45, "Al119": 0.02, "Zn121": 0.26, "C122": -0.19, "C123": -0.1}, "gap_eV": {"r²SCAN+rVV10": 1.12, "HSE06-D3(BJ)": 1.53}, "dipole_e_Å": 0.67, "other_bonds_since_the_reactants": "Al1–Zn121, Al3–C123 and Al3–H126 formed"}, {"state": "the path's start", "is": "no minimum, but the point from which DFT's free relaxation began, as the potential's search placed it", "energy_eV": -0.17, "lengths_Å": {"Zn121–Al119": 4.75, "C122–Al3": 6.17, "Zn121–C122": 1.94}}, {"state": "the path's end", "is": "a minimum", "energy_eV": -2.17, "lengths_Å": {"Zn121–Al119": 2.69, "C122–Al3": 2.01, "Zn121–C122": 3.73}, "bonded_neighbours_Å": {"Al3": "N15 1.94, N13 1.96, N17 1.97, C122 2.01", "Al119": "Al4 2.53, Al6 2.59, Al1 2.68, Zn121 2.69", "Zn121": "C129 1.97, Al1 2.61, Al119 2.69", "C122": "H128 1.10, H127 1.10, C123 1.53, Al3 2.01"}, "hirshfeld_charges_e": {"Al3": 0.38, "Al119": 0.06, "Zn121": 0.23, "C122": -0.21}, "gap_eV": {"r²SCAN+rVV10": 1.02, "HSE06-D3(BJ)": 1.39}, "dipole_e_Å": 0.64, "other_bonds_since_the_reactants": "Al1–Zn121 formed"}]}, "structures": {"about": "Positions in Å of the reacting groups and the atoms that hold them, with the vacuum along +z. The slab is periodic in its plane, so two bonded atoms may be printed a cell apart. The minima and saddles are r²SCAN+rVV10's.", "the path's start": "Al1 3.60 0.02 16.16; Al3 0.89 1.55 15.93; Al4 6.24 1.55 16.17; Al6 3.60 3.07 16.16; N13 1.80 -0.01 15.49; N15 -0.91 1.55 15.49; N17 1.80 3.11 15.50; Al119 4.47 1.54 17.98; Zn121 2.99 -0.65 21.93; C122 1.39 0.44 21.98; C123 0.29 -0.15 22.87; H124 -0.57 0.52 22.96; H125 -0.08 -1.10 22.48; H126 0.64 -0.35 23.89; H127 1.68 1.43 22.35; H128 1.02 0.60 20.96; C129 4.59 -1.73 22.06; C130 4.43 -2.96 22.97; H131 5.38 -3.50 23.10; H132 4.08 -2.69 23.97; H133 3.71 -3.67 22.56; H134 4.92 -2.04 21.06; H135 5.39 -1.09 22.44", "the path's end": "Al1 3.57 -0.03 16.06; Al3 0.86 1.55 16.32; Al4 6.29 1.51 16.11; Al6 3.57 3.05 16.14; N13 1.78 0.02 15.50; N15 -0.93 1.58 15.56; N17 1.77 3.11 15.55; Al119 4.59 1.55 17.98; Zn121 3.72 -0.94 18.50; C122 1.01 1.61 18.32; C123 -0.12 1.52 19.34; H124 0.21 1.82 20.34; H125 -0.99 2.13 19.08; H126 -0.50 0.49 19.44; H127 1.74 0.83 18.57; H128 1.56 2.55 18.51; C129 3.58 -1.50 20.39; C130 2.23 -2.16 20.69; H131 2.17 -2.51 21.73; H132 1.40 -1.46 20.53; H133 2.04 -3.02 20.04; H134 4.41 -2.18 20.60; H135 3.73 -0.63 21.04"}, "run_times": ["relaxations with the learned potential PET-MAD and D3(BJ) (120 atoms): 44 s on 8 vCPUs (AMD EPYC).", "search for the step's paths with the learned potential PET-MAD and D3(BJ) (135 atoms): 3,508 s on 16 vCPUs (AMD EPYC).", "r²SCAN+rVV10 relaxation in VASP, with the learned potential PET-MAD choosing the steps, 4 runs (120 to 135 atoms): 1,171 to 9,186 s each on 32 vCPUs (AMD EPYC).", "r²SCAN+rVV10 single point in VASP, after a rough start in RPBE, 6 runs (120 to 135 atoms): 341 to 710 s each on 32 vCPUs (AMD EPYC, Intel Xeon).", "r²SCAN+rVV10 relaxation of a molecule in VASP, with the learned potential PET-MAD choosing the steps, 2 runs (15 atoms): 223 to 4,083 s each on 8 vCPUs (AMD EPYC).", "r²SCAN+rVV10 single point of a molecule in VASP, after a rough start in RPBE (15 atoms): 162 s on 8 vCPUs (AMD EPYC).", "r²SCAN+rVV10 search for saddles and their ends in VASP, with the learned potential PET-MAD choosing the steps (135 atoms): 17,217 s on 32 vCPUs (Intel Xeon).", "rev-vdW-DF2 single point of a molecule in VASP, after a rough start in RPBE (15 atoms): 94 s on 8 vCPUs (AMD EPYC).", "RPBE single point of a molecule in VASP, after a rough start in RPBE (15 atoms): 50 s on 8 vCPUs (Intel Xeon).", "HSE06-D3(BJ) single point of a molecule in VASP, after a rough start in RPBE (15 atoms): 84 s on 8 vCPUs (AMD EPYC).", "rev-vdW-DF2 single point in VASP, after a rough start in RPBE, 3 runs (120 to 135 atoms): 451 to 477 s each on 16 vCPUs (AMD EPYC, Intel Xeon).", "RPBE single point in VASP, after a rough start in RPBE, 3 runs (120 to 135 atoms): 279 to 432 s each on 16 vCPUs (AMD EPYC).", "HSE06-D3(BJ) single point in VASP, after a rough start in RPBE, 3 runs (120 to 135 atoms): 2,342 to 4,329 s each on 32 vCPUs (AMD EPYC).", "r²SCAN+rVV10 force constants by finite differences in VASP, 3 runs (120 to 135 atoms): 8,022 to 30,017 s each on 32 vCPUs (AMD EPYC).", "r²SCAN+rVV10 force constants by finite differences in VASP (15 atoms): 4,664 s on 8 vCPUs (AMD EPYC)."]}